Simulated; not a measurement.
{"formula": "SeOF2", "space_group": "P2_1", "property": "relaxed structure and formation energy", "method": {"name": "r²SCAN+rVV10", "program": "dft", "known_error": "On crystals of molecules or chains in our tests, it missed measured formation enthalpies by 0.07 eV per atom and volumes by 3% on average; but in 131 F-rich crystals, r²SCAN+rVV10, mostly without a U, made every volume smaller than the measured one, by 6% on average. Its competing phases and elements may have used any of our builds. Put on one zero, their energies agreed within 0.13 meV per atom in nine of ten, but about one magnetic run in fifty ended in another state."}, "notes": ["The hull is built from a list of measured and predicted phases of these elements, in the same method. Most of those were relaxed by a learned potential and then loosely by DFT, which in a few left the potential's cell as it was.", "A label such as Se1 counts that element's sites, in the structure's order.", "The gap of a halide in r²SCAN+rVV10 is typically 25 to 35% too narrow, by our tests."], "structure": {"cell": {"a": 5.203, "b": 7.462, "c": 5.721, "beta": 102.7}, "sites": [["Se", "2a", 0.0323, 0, 0.2916], ["Se", "2a", 0.3633, 0.7084, 0.0867], ["O", "2a", 0.1221, 0.7741, 0.2525], ["O", "2a", 0.2002, 0.504, -0.0068], ["F", "2a", 0.1465, 0.7952, 0.7927], ["F", "2a", 0.2289, 0.4013, 0.591], ["F", "2a", 0.2952, 0.0676, 0.123], ["F", "2a", 0.4809, 0.0781, 0.6601]], "relaxed_in": "r²SCAN+rVV10", "before_relaxation": {"source": "a calculated one from the Alexandria database", "space_group": "P2_1", "cell": {"a": 5.329, "b": 7.79, "c": 6.169, "beta": 105}, "sites": [["Se", "2a", 0.0512, 0, 0.2607], ["Se", "2a", 0.3617, 0.6973, 0.0909], ["O", "2a", 0.1263, 0.7746, 0.2363], ["O", "2a", 0.1934, 0.4975, 0.0126], ["F", "2a", 0.1402, 0.7706, 0.7992], ["F", "2a", 0.199, 0.4195, 0.612], ["F", "2a", 0.3096, 0.0535, 0.0979], ["F", "2a", 0.4749, 0.0824, 0.6558]]}}, "values": {"formation_energy_eV_per_atom": -1.393, "energy_above_hull_meV_per_atom": 78, "cohesive_energy_eV_per_atom": 3.22, "band_gap_eV": 4.83, "gap_is_direct": false, "least_direct_gap_eV": 4.85, "density_g_per_cm3": 4.08, "volume_Å3_per_atom": 13.54, "magnetic_order": "none", "dimensions_of_bonding": 1, "is_polar": true, "nearest_neighbours_Å": {"Se–O": 1.77, "Se–F": 1.78}, "neighbours": {"Se1 and Se2": "2 O at 1.77 to 1.80 Å and 2 F at 1.78 to 1.92 Å", "O1 and O2": "2 Se at 1.77 to 1.80 Å (118 to 124° apart)", "F1, F2, F3 and F4": "1 Se at 1.78 to 1.92 Å"}, "lowest_mixture_of_other_formulas": [{"formula": "Se2O3F2", "space_group": "P-1", "share_of_atoms": 0.583, "formation_energy_eV_per_atom": -1.143, "structure_is_by_analogy": true}, {"formula": "SeF4", "space_group": "P2_12_12_1", "share_of_atoms": 0.417, "formation_energy_eV_per_atom": -1.834, "structure_is_from": "the Materials Project"}], "energy_above_that_mixture_meV_per_atom": 38}, "measured": ["Measured on SeOF2 (Pca21): volume 16.44 Å³/atom (diffraction)."], "notes_on_the_results": {"notes": ["DFT reaches this structure both by itself and after a learned potential has taken the relaxation's first steps. No distortion of lower symmetry was looked for, except any that an order of spins or orbitals brings, so the crystal may be unstable against one.", "Through its 2 O and 2 F, each Se shares corners with 2 Se (Se–O–Se 118 to 124°).", "The strongest bonds, judged by their lengths, form chains, and the shortest contact between those is Se–F at 2.58 Å.", "The formation energy is relative to trigonal Se, O₂ molecules and F₂ molecules.", "The crystal lies 78 meV per atom above another structure of this formula, a measured one (COD 4031233) in space group Pca2_1, made of separate SeOF₂ molecules. That structure has a formation energy of −1.471 eV per atom and 15.4 Å³ per atom, and is listed with 16 atoms in its primitive cell. On its own mesh of k-points, that structure's gap is 4.5 eV in r²SCAN+rVV10.", "No moments survive from a start with parallel spins.", "The band gap is indirect, from Γ to a point near k = (0.07, 0, 0.29). The least direct gap lies at a point near k = (0.06, 0, 0.19). Here k is in the reciprocal axes of the conventional cell."]}, "run_times": {"relaxation_and_ground_state": ["The learned potential PET-MAD, first guess at the structure, which DFT may not use (16 atoms): 16 s on 4 vCPUs (AMD EPYC).", "r²SCAN+rVV10 single point, 2 runs (16 atoms, 40 k-points, spin-polarised): 29 to 33 s each on 4 vCPUs (Intel Xeon).", "r²SCAN+rVV10 relaxation, 4 runs (16 atoms): from 16 s (36 k-points, 6 steps) to 40 s (40 k-points, 12 steps) on 16 vCPUs (Intel Xeon), summing to 93 s.", "r²SCAN+rVV10 single point with band energies, 2 runs (16 atoms, 40 k-points): 11 s (bands at 42 k-points) and 28 s (bands at 96 k-points) on 16 vCPUs (Intel Xeon).", "r²SCAN+rVV10 single point with band energies (16 atoms, 40 k-points, bands at 15 k-points): 20 s on 4 vCPUs (Intel Xeon).", "Together these used 42 vCPU-minutes."]}}